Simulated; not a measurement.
{"formula": "HfTi2", "space_group": "P6/mmm", "property": "optical response and colour of a metal", "method": {"name": "r²SCAN", "program": "dft", "known_error": "In our tests on 21 metals, its reflectance near 633 nm missed the measured one by 4 percentage points in the median, but by 19 to 28 in copper, TiN and AuAl₂, and in an earlier test by 38 in VN."}, "notes": ["The spectrum is that of independent particles, without local fields or spin–orbit coupling. The free electrons' damping isn't calculated, but taken as 0.1 eV. The transitions between bands are smeared by 0.1 eV, and their lifetimes, which would smooth peaks and dips, are left out.", "A reflectance is a flat surface's at normal incidence, and the colour is that of its mirror reflection in daylight. They and ε are means over polarisations. The film is free-standing and has that mean ε, and the sunlight is AM1.5G. The sphere is far smaller than the wavelength, and a value for a range is a mean over photon energy. The dip is the lowest clear local minimum from 390 to 750 nm, and its place is only rough.", "These are the figures of the magnetic order that is given, and can change much with that order. The plasma energy and colour can be far off if the moments are false.", "The lowest plasmon is taken as the first energy at which ε₁ rises through zero with an ε₂ under 2, or under 5 if that zero is sharp. The strongest peak of energy loss can lie far higher. Over 8 eV ε₁ often grazes zero, so the plasmon can be many eV wide, and another zero could have counted. Its energy hasn't been tested against measurement."], "caution": "The crystal's structure or ground state is in some doubt; see the notes after the results.", "values": {"unscreened_plasma_energy_of_free_electrons_eV": 2.61, "least_unscreened_plasma_energy_over_polarisations_eV": 2.53, "polarisation_of_plasmon_and_onset": "none, as they are those of the mean ε", "lowest_plasmon_eV": 8.84, "interband_onset_eV": null, "reflectance_percent": {"450 nm": 55, "550 nm": 58, "633 nm": 60, "650 nm": 60}, "permittivity_at_633_nm": {"ε1": 1.4, "ε2": 29}, "dip_in_reflectance": {"wavelength_nm": 410, "reflectance_percent": 51}, "interband_ε2": {"0.5 eV": 21, "0.75 eV": 56, "1 eV": 53, "1.25 eV": 34, "1.5 eV": 26, "2 eV": 28, "3 eV": 16, "5 eV": 8.1}, "colour_CIELAB": {"L*": 81, "a*": 0, "b*": 4, "C*": 4}, "sunlight_absorbed_by_an_opaque_piece_percent": 41, "daylight_through_a_10_nm_film_percent": 18, "width_of_hyperbolic_range_eV": 0.0, "absorption_of_a_small_sphere_in_water_um2_per_um3": {"400 to 700 nm": 13, "700 to 1350 nm": 3.9}, "mean_interband_ε2_from_800_to_2500_nm": 41}, "structure": {"cell": {"a": 4.738, "c": 2.954}, "sites": [["Hf", "1a", 0, 0, 0], ["Ti", "2d", "1/3", "2/3", 0.5]], "relaxed_in": "r²SCAN", "starting_structure": "a calculated one, made by putting other elements into a structure from the Materials Project or the Crystallography Open Database and relaxing it with the learned potential PET-OMat"}, "ground_state": {"method": "r²SCAN", "program": "dft", "energy_above_hull_meV_per_atom": 0, "magnetic_order": "antiferromagnetic"}, "notes_on_the_results": {"notes": ["The free electrons' plasma energy is 2.61 eV (2.5 across c and 2.8 along c). The mean ε₁ first rises through zero at 0.34 eV, but with an ε₂ of 36 that is too damped to count as a plasmon. The lowest zero that is sharp, or has little loss, is the plasmon at 8.84 eV.", "Up to 8 eV, the mean ε₂ of the transitions between bands has a local peak of 62 at 0.9 eV. It is already over 1 at 0.3 eV, the lowest energy that is looked at, so no onset is given. A clear window, in which it stays under 1 just above the plasmon, is looked for only where the plasmon lies under 5 eV.", "At 633 nm, by axis, ε is −3.6 + 29i across c and 11 + 29i along c. Depending on the polarisation, it reflects 62% across c and 55% along c, a contrast of 6 points by the unrounded values.", "Between 0.5 and 5 eV, a small sphere of it in water absorbs with its most prominent peak at 4.36 eV, where its cross-section for each volume is 56 μm² per μm³ and ε is −2.5 + 8.0i for the polarisation that absorbs most. The sphere's plasmon needs ε₁ near −3.5 and a small ε₂.", "From 1.06 eV to 1.52 eV, ε₁ is negative for one polarisation and positive for another, and that is the widest of several such stretches. But to count as hyperbolic it has to be larger in size than ε₂ in both, and no such range is 0.05 eV wide. Within that stretch it comes nearest at 1.24 eV, where ε is −6.6 + 42i across c and 16 + 19i along c.", "The remaining notes are on the crystal's structure and ground state.", "Only some starts reach its moments, and DFT often gives such a metal moments that the real one lacks, so this one's may not be real."]}, "run_times": {"this_property": ["r²SCAN single point with independent-particle optics (3 atoms, 4,312 k-points, 33 empty bands, k·p interpolation between the k-points, spin-polarised): 35 min on 4 vCPUs (AMD EPYC)."]}}